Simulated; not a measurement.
{"formula": "MgMnIr2", "space_group": "P4/mmm", "property": "relaxed structure and formation energy", "method": {"name": "r²SCAN", "program": "our DFT code", "known_error": "On magnetic metals in our tests, it missed measured formation enthalpies by 0.08 eV per atom and volumes by 2% on average. Its competing phases and elements may have used any of our builds. Put on one zero, their energies agreed within 0.13 meV per atom in nine of ten, but about one magnetic run in fifty ended in another state."}, "notes": ["A learned potential took the relaxation's first steps, and DFT finished it. No distortion of lower symmetry was looked for, except any that an order of spins or orbitals brings, so the crystal may be unstable against one.", "The values with spin–orbit coupling rest on a further run, with no atom moved and the spins started along c. All the others leave it out. In our tests on six compounds, our DFT code and VASP differed by 0.01 eV per atom on average in the coupling's effect on the formation energy.", "The hull is built from a list of measured and predicted phases of these elements, in the same method. Most of those were relaxed by a learned potential and then loosely by DFT, which in a few left the potential's cell as it was.", "In our tests the cohesive energies of 22 transition metals missed by 0.4 eV per atom on average, and a compound carries its elements' errors in proportion.", "The states at the Fermi level are averaged over about 0.1 eV.", "The formation energy is relative to hcp Mg, antiferromagnetic δ-Mn (lower in r²SCAN than its usual form) and fcc Ir.", "r²SCAN can give a metal moments that are too large, or that the real one lacks, and can choose the wrong order."], "caution": "Some of these results are doubtful; see the notes after them.", "structure": {"cell": {"a": 3.042, "c": 6.142}, "sites": [["Mg", "1a", 0, 0, 0], ["Mn", "1b", 0, 0, 0.5], ["Ir", "2h", 0.5, 0.5, 0.2619]], "relaxed_in": "r²SCAN", "before_relaxation": {"source": "a calculated one from the Alexandria database", "space_group": "P4/mmm", "cell": {"a": 3.037, "c": 6.289}, "sites": [["Mg", "1a", 0, 0, 0], ["Mn", "1b", 0, 0, 0.5], ["Ir", "2h", 0.5, 0.5, 0.2696]]}}, "values": {"formation_energy_eV_per_atom": -0.39, "energy_above_hull_meV_per_atom": 46, "cohesive_energy_eV_per_atom": 5.19, "band_gap_eV": 0.0, "states_at_fermi_level_per_eV_per_atom": 0.6, "unenhanced_sommerfeld_coefficient_mJ_per_K2_per_mol_of_atoms": 1.41, "density_g_per_cm3": 13.54, "volume_Å3_per_atom": 14.21, "magnetic_order": "antiferromagnetic", "kind_of_order_is_decided_in_this_method": true, "net_moment_μB_per_formula_unit": 0.0, "formation_energy_with_spin_orbit_eV_per_atom": -0.377, "band_gap_with_spin_orbit_eV": 0.0, "states_at_fermi_level_with_spin_orbit_per_eV_per_atom": 0.54, "dimensions_of_bonding": 3, "is_polar": false, "nearest_neighbours_Å": {"Mn–Ir": 2.6, "Mg–Ir": 2.69}, "neighbours": {"Mg": "8 Ir at 2.69 Å, 4 Mg at 3.04 Å and 2 Mn at 3.07 Å", "Mn": "8 Ir at 2.60 Å, 4 Mn at 3.04 Å and 2 Mg at 3.07 Å", "Ir": "4 Mn at 2.60 Å, 4 Mg at 2.69 Å and 5 Ir (1 at 2.92 and 4 at 3.04 Å)"}, "lowest_mixture_of_other_formulas": [{"formula": "MgIr", "space_group": "Cmce", "share_of_atoms": 0.5, "formation_energy_eV_per_atom": -0.401, "structure_is_from": "the Materials Project"}, {"formula": "MnIr", "space_group": "P4/mmm", "share_of_atoms": 0.5, "formation_energy_eV_per_atom": -0.471, "structure_is_by_analogy": true}], "energy_above_that_mixture_meV_per_atom": 46}, "notes_on_the_results": {"notes": ["Another structure of this formula, one from the Materials Project in space group Fm-3m, lies 2 meV per atom above the crystal, which counts as a tie, and has nearly the same volume.", "In its magnetic order, a distortion shifts atoms by up to 0.01 Å, which is averaged out in the structure that is given."]}, "run_times": {"relaxation_and_ground_state": ["The learned potential PET-OMat, first guess at the structure, which DFT may not use (4 atoms): 5 s on 4 vCPUs (AMD EPYC).", "Our DFT code, r²SCAN single point, 10 runs (spin-polarised): from 7 s (4 atoms, 192 k-points) to 48 s (16 atoms, 128 k-points, light settings) on 4 vCPUs (Intel Xeon), summing to 3.4 min.", "Our DFT code, r²SCAN single point (16 atoms, 384 k-points, spin-polarised): 21 s on 16 vCPUs (Intel Xeon).", "Our DFT code, r²SCAN relaxation (4 atoms, 648 k-points, spin-polarised, 4 steps): 10 s on 4 vCPUs (Intel Xeon).", "Our DFT code, r²SCAN relaxation, 4 runs (spin-polarised): from 12 s (8 atoms, 324 k-points, 5 steps) to 67 s (16 atoms, 384 k-points, 4 steps) on 16 vCPUs, summing to 2.0 min.", "Our DFT code, r²SCAN single point with band energies (16 atoms, 384 k-points, bands at 168 k-points, spin-polarised): 48 s on 16 vCPUs (Intel Xeon).", "Our DFT code, r²SCAN single point with density of states (16 atoms, 105 k-points, 840-point k-mesh for the density of states, spin-polarised): 22 s on 16 vCPUs (Intel Xeon).", "Our DFT code, r²SCAN+SOC single point with density of states (16 atoms, 105 k-points, 840-point k-mesh for the density of states): 2.5 min on 16 vCPUs (Intel Xeon).", "Together these used 1.9 vCPU-hours."]}}